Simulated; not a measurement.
{"property": "core-level binding energies and their shifts (XPS)", "surface": "α-cristobalite SiO₂(101) with 4.9 single silanols per nm²", "species": "AlBr3 (aluminium tribromide), adsorbed whole. Its Al is bonded to 1 O of the surface. It accepts 2 hydrogen bonds.", "structure_from": "r²SCAN+rVV10 in our DFT code relaxed it, after a search with a learned potential. It's the lowest structure found in which the adsorbate stays whole, and its reactions, which may lead lower, weren't searched for. In that functional it lies at -1.69 eV from the clean slab and the free adsorbate.", "series": ["Core levels after adsorption of compounds of Al on α-cristobalite SiO₂(101) with 4.9 single silanols per nm², changing the ligands", "Core levels after adsorption of the compounds MBr3 on α-cristobalite SiO₂(101) with 4.9 single silanols per nm², changing the central atom M", "Core levels after adsorption of AlBr3 on the metals, nitrides and oxides that meet in selective deposition, changing the surface"], "slab": "The slab was cut from the bulk crystal, with two sheets of tetrahedra. Its lowest layers are held at the bulk's places, and their cut bonds are capped with H. Its top was annealed with the learned potential PET-MAD-S 1.6, and r²SCAN+rVV10 then chose among several forms. Here its cell has 64 O, 32 Si, 16 H, Al and 3 Br in all, on 1.63 nm², which makes 0.61 of the added species per nm².", "definition": "A binding energy is the energy that takes one electron out of that atom's core shell, with the other electrons relaxed and the nuclei held, as in the main line of an X-ray photoelectron spectrum (XPS). It counts from the clean face's vacuum level, with the substrate's own lines held where they are on the clean face, as spectra are aligned in practice. A measured spectrum counts from the sample's Fermi level, and so lies several eV lower, so it's the distances between the lines here, the substrate's included, that compare with one. A shift is this line less the other, so that a positive one is a higher binding energy. Its initial-state part is the change in the depth of the shell's Kohn–Sham level without a hole, and its final-state part is the rest, which is negative where the hole is better screened. Satellites, multiplets and vibrations are left out.", "method": "Plane-wave PAW DFT in VASP 6.6.1, in r²SCAN, HSE06 and PBEsol, all on that one structure, with a cutoff of 450 eV, real-space projectors, Gaussian smearing of 0.05 eV, the Γ point, and the Coulomb kernel cut off across the vacuum. The PAW files are O, Si_GW, H, Al_GW and Br_GW. Each energy is the difference of two self-consistent total energies, with and without the hole (ΔSCF). The hole is spherical and has no spin, and the rest of the core is frozen. The runs have no spin. The electron leaves the slab. Our own classical correction turns the thin slab, with a hole in every cell, into a thick solid with one hole. It treats the hole as a charge in a layered dielectric (after Komsa and Pasquarello, Phys. Rev. Lett. 110, 095505, 2013), whose permittivity is the slab's own answer to a field in r²SCAN. With a hole the bands' fillings are held, with few or no empty bands, so VASP's warnings of too few bands and of their order are expected. The energy is minimised until a step gains under 3 meV, or for at most 16 steps (twice, if those still gain over 30), in PBEsol from the ground state's orbitals, and then in each other functional from the last one's. That aims at the state which grows out of the ground state, though where the hole pulls an empty level down, electrons can drift into it. Charges are Bader's, from critic2, and count the hole's own. They're only a rough guide to a shift, since a hole makes its atom's basin swell, and the border between two atoms of one element moves easily. So a species' gain of Bader electrons overstates what the hole draws from the slab, most of all where its atom is bonded to the surface. A bond here is a distance within about 0.4 Å of the sum of two covalent radii.", "scale": "The calculation gives only differences, so each functional is made to match one measured line of each element, which no shift depends on: Al 2p3/2 at 72.7 eV from the Fermi level in aluminium (as given by Preobrajenski et al., 2021), with HSE06 made to match r²SCAN on AlCl3 gas instead; Br 3d5/2 at 77.36 eV in HBr gas (as given by Beach, 1985); O 1s at 539.9 eV in H2O gas (as given by Ozaki et al., 2016); Si 2p3/2 at 107.1 eV in SiH4 gas (our estimate from the 107.3 eV that Ozaki et al., 2016 give for Si 2p, which we take for the doublet's centre). ", "known_errors": "Our lab check was on OH, water and small molecules on oxides, half of them on TiO₂. r²SCAN missed 14 measured shifts between two lines of one element in one sample by 0.30 eV on average, or 11% of their mean size (HSE06 by 0.31 eV and PBEsol by 0.29 eV), and by 1.1 at most, and had the right sign in 14 of the 14 of 0.2 eV or more. It missed 4 distances between lines of unlike elements by 0.34 eV on average, or 0.16% (HSE06 by 0.26 eV and PBEsol by 0.53 eV), and by 0.5 at most. That met our own marks. It had no case like this one, with such a species on this sort of substrate, so these values' errors may be larger. The scale of Al is set in a metallic crystal, and carries over to other materials less well. On such scales r²SCAN's binding energies of gases were off from measurements by -0.1 to +0.1 eV for Sn, -1.2 to -0.3 eV for Ti, -1.1 to -0.3 eV for Cr, +0.3 to +0.4 eV for Fe and +0.2 to +0.9 eV for Co (at most 0.3%), and no other element was tested. A distance between such a line and another element's has that error too, and shifts between like compounds should be surer. On the molecules by which we chose the PAW files, r²SCAN's shifts differed on average from those of all-electron PySCF, whose whole core relaxes, by 0.15 eV for Al (6%; 6 molecules; 0.09 eV in the final-state part alone), 0.08 eV for Br (3%; 4 molecules; 0.01 eV in the final-state part alone), 0.03 eV for O (2%; 8 molecules; 0.05 eV in the final-state part alone) and 0.18 eV for Si (7%; 6 molecules; 0.11 eV in the final-state part alone). In tests on a few insulators and semiconductors, a line moved by 0.03 eV on average and 0.16 at most with the holes twice as far apart, at the same coverage (21 holes, in PBEsol); by 0.03 eV on average and 0.10 at most with a thicker slab (9 holes, in PBEsol); by 0.01 eV on average and 0.08 at most with a finer k-mesh (15 holes, in PBEsol); by 0.03 eV on average and 0.13 at most with a cutoff of 600 eV and exact projectors (9 holes, in r²SCAN). Between our thin slabs of one compound, the distance of the substrate's own lines from each other varies by up to about 0.4 eV (0.7 in SrTiO₃). No shift of a surface species from a free molecule was checked against measurements, and such a one also has the error of the face's vacuum level. The lines are for this coverage, and include the field of the species in the other cells. In three PBEsol tests outside metals, a quarter of the coverage moved a line by 0.14 to 0.37 eV, or 14 to 27% of the species' change to the vacuum level. A line also depends on its structure: bonds 0.02 Å shorter moved one molecule's Hf 4f by 0.22 eV.", "substrate": {"about": "Its own lines are of a hole on one atom near the clean slab's middle, which is only 4 Å under its outermost atoms, moved by their initial-state shifts to the mean of that element's atoms there.", "binding_energy_eV": {"Si 2p3/2": {"r²SCAN": 108.64, "HSE06": 108.69, "PBEsol": 108.4}, "O 1s": {"r²SCAN": 537.97, "HSE06": 537.95, "PBEsol": 537.94}}, "electronic_permittivity_in_the_slab's_middle_in_r²SCAN": 2.2, "change_of_the_vacuum_level_from_the_clean_face's_in_r²SCAN_eV": 0.51}, "lines": [{"line": "Al 2p3/2", "atom": "Al1", "which_is": "Al in AlBr3, bonded to 3 Br, and to O of the surface", "atoms_like_it_with_itself": 1, "bond_lengths_ang": {"Br": [2.25, 2.28, 2.31], "surface O": [1.87]}, "height_over_the_clean_face's_outermost_heavy_atom_ang": 1.7, "binding_energy_eV": {"r²SCAN": 80.94, "HSE06": 80.91, "PBEsol": 80.68}, "shifts": [{"from": "free AlBr3's Al bonded to 3 Br", "eV": {"r²SCAN": -1.33, "HSE06": -1.37, "PBEsol": -1.36}, "initial-state_part_in_r²SCAN_eV": -0.74, "final-state_part_in_r²SCAN_eV": -0.59}], "in_r²SCAN": {"bader_charge_without_and_with_the_hole_e": [2.34, 2.35], "species'_gain_of_bader_electrons_with_the_hole": 0.13, "correction_for_the_hole's_images_already_included_eV": 2.26}}, {"line": "Br 3d5/2", "atom": "Br2", "which_is": "Br in AlBr3, bonded to Al", "atoms_like_it_with_itself": 1, "bond_lengths_ang": {"Al": [2.25]}, "height_over_the_clean_face's_outermost_heavy_atom_ang": 2.8, "binding_energy_eV": {"r²SCAN": 74.9, "HSE06": 74.9, "PBEsol": 74.91}, "shifts": [{"from": "free AlBr3's Br bonded to Al", "eV": {"r²SCAN": -1.54, "HSE06": -1.54, "PBEsol": -1.53}, "initial-state_part_in_r²SCAN_eV": -1.01, "final-state_part_in_r²SCAN_eV": -0.53}], "in_r²SCAN": {"bader_charge_without_and_with_the_hole_e": [-0.77, 0.06], "species'_gain_of_bader_electrons_with_the_hole": 0.06, "correction_for_the_hole's_images_already_included_eV": 2.32}}, {"line": "Br 3d5/2", "atom": "Br3", "which_is": "Br in AlBr3, bonded to Al", "atoms_like_it_with_itself": 2, "bond_lengths_ang": {"Al": [2.28]}, "hydrogen_bonds": ["accepted from O, 2.54 Å from the H"], "height_over_the_clean_face's_outermost_heavy_atom_ang": 1.7, "binding_energy_eV": {"r²SCAN": 75.19, "HSE06": 75.19, "PBEsol": 75.19}, "shifts": [{"from": "free AlBr3's Br bonded to Al", "eV": {"r²SCAN": -1.24, "HSE06": -1.25, "PBEsol": -1.25}, "initial-state_part_in_r²SCAN_eV": -0.59, "final-state_part_in_r²SCAN_eV": -0.65}], "in_r²SCAN": {"bader_charge_without_and_with_the_hole_e": [-0.76, 0.04], "species'_gain_of_bader_electrons_with_the_hole": 0.08, "range_of_the_like_atoms'_initial-state_shifts_from_this_one_eV": [0.0, 0.12], "correction_for_the_hole's_images_already_included_eV": 2.25}}, {"line": "O 1s", "atom": "O4", "which_is": "surface O bonded to H and Si, and to Al of the species", "atoms_like_it_with_itself": 1, "bond_lengths_ang": {"H": [0.99], "Si": [1.7], "species Al": [1.87]}, "hydrogen_bonds": ["donated to O, 1.91 Å from the H"], "height_over_the_clean_face's_outermost_heavy_atom_ang": -0.1, "binding_energy_eV": {"r²SCAN": 539.91, "HSE06": 539.91, "PBEsol": 539.78}, "shifts": [{"from": "the substrate's own line", "eV": {"r²SCAN": 1.94, "HSE06": 1.96, "PBEsol": 1.84}, "initial-state_part_in_r²SCAN_eV": 1.84, "final-state_part_in_r²SCAN_eV": 0.1}], "in_r²SCAN": {"bader_charge_without_and_with_the_hole_e": [-1.56, -0.96], "correction_for_the_hole's_images_already_included_eV": 2.1}}], "agreement_of_the_functionals": {"shifts_whose_sign_they_agree_on": 4, "shifts_whose_sign_they_disagree_on": 0, "their_mean_span": "0.04 eV, or 3% of the shifts' mean size"}, "clean_face's_top_atoms'_binding_energies_in_r²SCAN_eV": ["O bonded to H and Si, 0.3 Å deep: 538.52", "O bonded to 2 Si, 1.3 Å deep: 538.13", "O bonded to 2 Si, 1.9 Å deep: 538.04", "O bonded to 2 Si, 2.9 Å deep: 537.98"], "structure": {"about": "In Å, with z along the outward normal. The atoms with lines are numbered, and the rest of the species and the slab's nearest atoms follow.", "cell_ang": [[12.857, 0.0, 0.0], [-2.052, 12.692, 0.0], [0.0, 0.0, 21.0]], "atoms": ["Al1 0.00 0.00 0.00", "Br2 1.96 -0.28 1.07", "Br3 -0.84 2.12 -0.02", "O4 0.33 -0.33 -1.81", "Br -1.52 -1.68 0.43", "H 0.40 -1.30 -1.98", "Si 0.49 0.59 -3.22", "H -3.02 -0.80 -1.30", "H -3.03 2.63 -1.19", "O 0.68 -0.55 -4.33", "O -0.87 1.39 -3.48", "O 1.73 1.59 -3.06", "O 0.37 -3.20 -2.20", "H -0.03 -3.51 -1.38", "O 2.83 -1.74 -3.46", "O -3.28 -0.29 -2.08", "O -3.68 3.19 -1.64", "Si 1.73 -1.75 -4.63"]}, "run_times": ["the ground state of a slab in VASP, in PBEsol and then r²SCAN and then HSE06, with its answer to a field (116 atoms): 1,241 s on 16 vCPUs (AMD EPYC).", "a core hole of a slab in VASP, in PBEsol and then r²SCAN and then HSE06, 4 runs (116 atoms): 649 to 945 s each on 16 vCPUs (AMD EPYC, Intel Xeon)."]}